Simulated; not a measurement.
{"formula": "CsAcPdO3", "space_group": "C2/m", "property": "relaxed structure and formation energy", "method": {"name": "r²SCAN", "program": "dft", "known_error": "On oxides and halides in our tests, it missed measured formation enthalpies by 0.07 eV per atom and volumes by 1% on average."}, "notes": ["A learned potential took the relaxation's first steps, and DFT finished it. No distortion of lower symmetry was looked for, except any that an order of spins or orbitals brings, so the crystal may be unstable against one.", "The values with spin–orbit coupling rest on a further run, with no atom moved. All the others leave it out.", "The hull is built from a list of measured and predicted phases of these elements, in the same method. Most of those were relaxed by a learned potential and then loosely by DFT, which in a few left the potential's cell as it was.", "In our tests the cohesive energies of 22 transition metals missed by 0.4 eV per atom on average, and a compound carries its elements' errors in proportion.", "A label such as O1 counts that element's sites, in the structure's order.", "The formation energy is relative to bcc Cs, fcc Pd (ferromagnetic in r²SCAN, unlike the real metal; the moments lower that metal by about 10 meV per Pd atom), fcc Ac and O₂ molecules.", "Our list of phases has no other structure of this formula, so none was compared.", "Actinium has no stable isotope, so this crystal is radioactive."], "caution": "Some of these results are doubtful; see the notes after them.", "structure": {"cell": {"a": 13.957, "b": 4.062, "c": 8.294, "beta": 105.17}, "sites": [["Cs", "4i", 0.139, 0, 0.0625], ["Pd", "4i", 0.4906, 0, 0.7073], ["Ac", "4i", 0.1494, 0, 0.5796], ["O", "4i", 0.0086, 0, 0.3204], ["O", "4i", 0.3361, 0, 0.6229], ["O", "4i", 0.3577, 0, 0.2326]], "relaxed_in": "r²SCAN", "before_relaxation": {"source": "a calculated one from the Alexandria database", "space_group": "C2/m", "cell": {"a": 14.04, "b": 4.093, "c": 8.42, "beta": 104.98}, "sites": [["Cs", "4i", 0.1397, 0, 0.0639], ["Pd", "4i", 0.4907, 0, 0.7076], ["Ac", "4i", 0.1493, 0, 0.5785], ["O", "4i", 0.0086, 0, 0.3253], ["O", "4i", 0.3349, 0, 0.6222], ["O", "4i", 0.3563, 0, 0.2344]]}}, "values": {"formation_energy_eV_per_atom": -2.125, "energy_above_hull_meV_per_atom": 0, "cohesive_energy_eV_per_atom": 4.93, "band_gap_eV": 0.48, "gap_is_direct": false, "least_direct_gap_eV": 1.08, "density_g_per_cm3": 7.53, "volume_Å3_per_atom": 18.91, "magnetic_order": "none", "formation_energy_with_spin_orbit_eV_per_atom": -2.125, "band_gap_with_spin_orbit_eV": 0.49, "least_direct_gap_with_spin_orbit_eV": 1.07, "dimensions_of_bonding": 3, "is_polar": false, "nearest_neighbours_Å": {"Pd–O": 2.04, "Ac–O": 2.5, "Cs–O": 3.01}, "neighbours": {"Cs": "7 O at 3.01 to 3.30 Å", "Pd": "4 O (3 at 2.04 and 1 at 2.09 Å) [PdO₄ square]", "Ac": "7 O at 2.50 to 2.68 Å", "O1": "2 Pd at 2.04 Å (167° apart), 2 Ac at 2.50 and 2.55 Å and 2 Cs at 3.15 and 3.30 Å", "O2": "1 Pd at 2.09 Å, 3 Ac (1 at 2.54 and 2 at 2.68 Å) and 2 Cs at 3.25 Å", "O3": "1 Pd at 2.04 Å, 2 Ac at 2.58 Å and 3 Cs (1 at 3.01 and 2 at 3.19 Å)"}, "shortest_distances_of_other_pairs_Å": {"Pd–Ac": 3.34, "Pd–Pd": 3.52, "Cs–Pd": 3.59, "Cs–Cs": 3.75, "Ac–Ac": 3.96}, "lowest_mixture_of_other_formulas": [{"formula": "Cs3Pd2O4", "space_group": "Cmcm", "share_of_atoms": 0.5, "formation_energy_eV_per_atom": -1.131, "structure_is_by_analogy": true}, {"formula": "Ac4PdO7", "space_group": "C2/m", "share_of_atoms": 0.333, "formation_energy_eV_per_atom": -3.139, "structure_is_from": "Alexandria"}, {"formula": "Ac2O3", "space_group": "P-3m1", "share_of_atoms": 0.139, "formation_energy_eV_per_atom": -3.6, "structure_is_from": "the Materials Project"}, {"formula": "Pd", "share_of_atoms": 0.028}], "energy_above_that_mixture_meV_per_atom": -13}, "notes_on_the_results": {"notes": ["With a gap as narrow as this crystal's, r²SCAN can put the wrong valley lowest, as it does in Ge.", "Through its 4 O, Pd shares edges with 4 Ac, and corners with 2 Pd (Pd–O–Pd 167°) and 1 Ac. Through its 7 O, Ac shares edges with 4 Pd and 5 Ac, and a corner with 1 Pd. That count leaves out Cs.", "The relaxed crystal is itself among the listed phases, one from Alexandria.", "No moments survive from a start with parallel spins.", "The band gap is indirect, from a point near k = (0.01, 0.49, 0) to the zone-boundary point k = (1, 0, 0). The least direct gap lies at the zone-boundary point k = (1, 0, 0). Here k is in the reciprocal axes of the conventional cell.", "In r²SCAN, a gap as narrow as this crystal's is often half the real one, or less."]}, "run_times": {"relaxation_and_ground_state": ["The learned potential PET-MAD, first guess at the structure, which DFT may not use (12 atoms): 25 s on 4 vCPUs (AMD EPYC).", "r²SCAN single point, 4 runs (12 atoms): from 15 s (60 k-points) to 71 s (48 k-points, spin-polarised) on 4 vCPUs (Intel Xeon), summing to 3.1 min.", "r²SCAN relaxation (12 atoms, 96 k-points, 9 steps): 88 s on 16 vCPUs (Intel Xeon).", "r²SCAN single point with band energies (12 atoms, 120 k-points, bands at 169 k-points): 25 s on 16 vCPUs (Intel Xeon).", "r²SCAN single point with band energies, 2 runs (12 atoms, 120 k-points): 29 s (bands at 15 k-points) and 58 s (bands at 20 k-points) on 4 vCPUs (Intel Xeon).", "r²SCAN+SOC single point with band energies (12 atoms, 60 k-points, bands at 12 k-points): 30 s on 16 vCPUs (AMD EPYC).", "Together these used 58 vCPU-minutes."]}}